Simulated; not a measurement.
{"kind": "the pinning of a ferroelectric domain wall by a point defect", "material": "AlN", "phase": "wurtzite (P6₃mc), whose non-polar parent has flat hexagonal layers. That phase is assumed, and needn't be the stable one, nor switch in practice", "condition": "on its own relaxed lattice", "wall": "180° wall on (21-30), an IDB* with a kink every 2½ cells, whose step moves those kinks", "defect": "Mg in place of Al paired with O in place of N, neutral", "site": "at (0.333, 0.667, 0) and (−0.333, 0.333, 0) of the non-polar parent's cell", "method": "Plane-wave PAW DFT at 0 K, with no applied field and no zero-point energy, in our DFT code, whose builds are named with the runs below. The main method is r²SCAN+rVV10, on whose forces the structures were relaxed. The periodic cell has 216 sites and two walls, and is 27 Å long. Its vectors are held at the clean cell's, midway through a step. The defect repeats every 8.2 Å along the wall, one to 82 Å², and every energy is for that area. One wall was put at 8 places, 1.0 Å apart. At each, the defect began on its own site, wherever the switching had carried that, and its diffusion wasn't searched. Deep in a domain the defect lies 8.6 Å or more from either wall. Each time DFT relaxed it, the learned potential PET-MAD then relaxed 11 shaken copies, and DFT tried the lowest other forms that it found, and those from the wall's other places, if any. A wall's stated distance leaves out any slide or lean of under a fifth of a step. At its lowest place, the host's moves and any empty site count from a clean cell whose wall lies only about there, which can shift them by 0.1 Å or more. A climbing elastic band joins each place to the next. It began on the clean wall's path, and on another too where PET-MAD found a lower one from other orders of the moving rows. The values in r²SCAN, PBEsol, LDA and HSE06 are single points on the main method's structures, stretched to each one's own lattice, which tend to agree better than separate relaxations would. Our DFT code's energies are on a shifted 2×2×1 k-mesh, at a cutoff of 540 eV (510 in HSE06). Its search for lower electronic states was on for each of those points, which were closed shells, without spin.", "numerical_checks": "For 55 cases in AlN, GaN and ZnO, a cell of 1.5 or 2 times the area, with longer columns, changed 54 bindings by 0.012 eV on average (7% of their mean size, and 0.15 eV at most, though some under 0.04 eV rose by half or more), and one by 0.22 eV, or 46% (GaN's N vacancy with a charge of +3, which took another form in the wider cell). But the barrier through the defect, less the clean wall's, fell in 46 of the 47 that have one, on average by about 100% of its mean size, and in nine enough to change its sign. For three defects in PbTiO₃, at 2.25 times the area, those two changes were 27% and 87%. For six at HfO₂'s Pbca wall, at twice the area, they were 7% and 104%, and for a charged vacancy the second changed sign. At another of HfO₂'s (010) walls three bindings fell by 8 to 38%, most for a charged vacancy that had held the wall partway through a step. So barriers, and such bindings, hold only for the cell that is named. Other walls of fluorites, and the niobates, hadn't been compared so. In 16 cases VASP's bindings on the same structures differed by 4% on average. Three times as many shaken copies changed none of 15 defects in AlN, HfO₂ and PbTiO₃ by over 1 meV, but shakes can miss a lower form altogether. Only fluorites can have had such starts, and the method says if they did. ", "series": ["The 180° wall on (21-30), an IDB* with a kink every 2½ cells, whose step moves those kinks, in AlN, on its own relaxed lattice, with a defect at (0.333, 0.667, 0) and (−0.333, 0.333, 0) of the non-polar parent's cell, in a supercell of 216 sites, changing the defect", "The 180° wall on (21-30), an IDB* with a kink every 2½ cells, whose step moves those kinks, in AlN, with Mg in place of Al paired with O in place of N, neutral, at (0.333, 0.667, 0) and (−0.333, 0.333, 0) of the non-polar parent's cell, changing the cell's width"], "lab_check": "No measured barrier or binding energy was found, nor any directly measured wall energy, so those are unchecked. The main method met five of six marks on walls' structure and gap, which were set beforehand. At GaN's (10-10) wall one domain's Ga layers lie 7.5 pm along c from the other's N layers, against a measured 8 ± 1 (7% less), and the wall expands by 4.7 pm, against 0 ± 4, which is the miss (1.7% of the planes' spacing; Labat et al., doi:10.1021/acsnano.5b03857). That plane is lower than (11-20), as is seen. The gap there is unchanged within 0.4%, where luminescence suggests a fall of 0.55% (arXiv:1607.04036). That met its mark only barely, so small changes of a gap shouldn't be trusted. In GaN with 31% Sc, the steps between facing columns are 2% larger for the metals, and 15% smaller for N, than those imaged in a film that its authors modelled at that share (arXiv:2312.08645).", "frame": "The wall lies in the xy plane, with the domain A above it and B below, and a step moves it upwards, so that B grows. From the non-polar parent, A's cations are shifted against its anions towards +x, and B's towards −x, and at a 90° wall both towards +z as well. A row is a line of atoms along x.", "meanings": "The binding energy is how far the lowest of the wall's places lies below the defect deep in the domain that it prefers. It's about zero or negative for a defect that repels the wall. The highest climb is the largest rise from any place to a later one as the wall passes, where steps beyond those calculated are taken to have the clean barrier.", "binding_energy_eV": {"r²SCAN+rVV10": 0.167, "r²SCAN": 0.162, "PBEsol": 0.167, "LDA": 0.173, "HSE06": 0.169}, "energy_deep_in_B_less_that_deep_in_A_eV": {"r²SCAN+rVV10": 0.0, "r²SCAN": 0.0, "PBEsol": 0.0, "LDA": 0.0, "HSE06": 0.0}, "clean_wall's_barrier_eV": {"r²SCAN+rVV10": 1.025, "r²SCAN": 1.027, "PBEsol": 0.94, "LDA": 0.976, "HSE06": 1.011}, "highest_climb_to_pass_the_defect_upwards_and_downwards_eV": {"r²SCAN+rVV10": [1.27, 1.237], "r²SCAN": [1.274, 1.235], "PBEsol": [1.182, 1.148], "LDA": [1.222, 1.192], "HSE06": [1.266, 1.224]}, "agreement": "The methods agree on the sign of the defect's binding energy to the wall, and span 6% of the largest value. The methods agree on the sign of the highest climb to pass the defect, in the harder direction, less the clean wall's barrier, and span 5% of the largest value.", "as_the_wall_passes": {"states": ["defect deep in A", "wall 3.6 Å below the pair's middle", "top of band 1", "wall 2.5 Å below the pair's middle", "top of band 2", "wall 1.5 Å below the pair's middle", "top of band 3", "wall 0.5 Å below the pair's middle", "top of band 4", "wall 0.5 Å above the pair's middle", "top of band 5", "wall 1.5 Å above the pair's middle", "top of band 6", "wall 2.5 Å above the pair's middle", "top of band 7", "wall 3.6 Å above the pair's middle", "defect deep in B"], "energies_eV": {"r²SCAN+rVV10": [0.0, 0.019, 1.07, 0.023, 1.061, -0.07, 0.822, -0.167, 0.835, -0.127, 0.783, 0.001, 1.103, 0.098, 1.1, 0.061, 0.0], "r²SCAN": [0.0, 0.019, 1.073, 0.023, 1.065, -0.071, 0.83, -0.162, 0.842, -0.122, 0.798, 0.007, 1.113, 0.098, 1.102, 0.061, 0.0], "PBEsol": [0.0, 0.017, 0.981, 0.02, 0.969, -0.072, 0.736, -0.167, 0.753, -0.129, 0.713, -0.009, 1.015, 0.092, 1.013, 0.057, 0.0], "LDA": [0.0, 0.018, 1.018, 0.021, 1.006, -0.072, 0.765, -0.173, 0.783, -0.135, 0.733, -0.012, 1.04, 0.094, 1.049, 0.058, 0.0], "HSE06": [0.0, 0.018, 1.054, 0.021, 1.044, -0.078, 0.807, -0.169, 0.821, -0.129, 0.782, 0.002, 1.096, 0.097, 1.087, 0.059, 0.0]}}, "in_r²SCAN+rVV10": {"clean_wall_energy_mJ_per_m2": 292, "single_domain": {"lattice_Å": {"a": 3.104, "c": 4.973}, "change_of_polarisation_as_the_wall_passes_by_Berry_phases_µC_per_cm2": 269.7}, "deep_in_A": {"Mg in place of Al": {"distances_to_the_nearest_counter_ions_Å": [1.99, 2.0, 2.03, 2.08, 3.03], "Bader_charge": 1.7}, "O in place of N": {"distances_to_the_nearest_counter_ions_Å": [1.88, 1.88, 1.91, 2.08, 3.18], "Bader_charge": -1.79}, "from_the_first_part_to_the_second_Å": [-0.63, -0.64, -1.88], "furthest_move_of_a_host_atom": "N, by 0.13 Å"}, "deep_in_B": {"Mg in place of Al": {"distances_to_the_nearest_counter_ions_Å": [1.99, 2.0, 2.03, 2.08, 3.03], "Bader_charge": 1.7}, "O in place of N": {"distances_to_the_nearest_counter_ions_Å": [1.88, 1.88, 1.91, 2.08, 3.18], "Bader_charge": -1.79}, "from_the_first_part_to_the_second_Å": [0.63, -0.64, -1.88], "furthest_move_of_a_host_atom": "N, by 0.13 Å"}, "at_the_lowest_of_the_wall's_places": {"Mg in place of Al": {"distances_to_the_nearest_counter_ions_Å": [1.98, 1.98, 2.07, 2.07, 2.97], "Bader_charge": 1.7}, "O in place of N": {"distances_to_the_nearest_counter_ions_Å": [1.84, 1.86, 1.94, 2.07, 3.15], "Bader_charge": -1.79}, "from_the_first_part_to_the_second_Å": [0.04, -0.64, -1.96], "furthest_move_of_a_host_atom": "N, by 0.14 Å"}}, "from_the_last_filled_level_to_the_first_empty_one_on_the_k-mesh_deep_in_A_deep_in_B_and_at_the_lowest_place_eV": {"r²SCAN+rVV10": [5.36, 5.35, 5.33], "HSE06": [6.12, 6.12, 6.1], "with_the_walls_and_no_defect": {"r²SCAN+rVV10": 5.59, "HSE06": 6.35}}, "structure_in_r²SCAN+rVV10": {"about": "The atoms within 3.9 Å of the first-named part of the defect at the lowest of the wall's places, in Å from it.", "atoms": ["Mg 0.000 0.000 0.000", "N -0.561 -1.277 1.400", "N -0.559 1.875 0.296", "O 0.035 -0.644 -1.965", "N 2.071 -0.025 -0.080", "Al 1.972 -0.609 -1.799", "N -2.972 -0.002 -0.029", "Al -2.410 -1.199 1.327", "Al -2.406 1.770 0.290", "Al 0.069 2.334 1.983", "Al 0.066 -0.622 3.012", "Al 2.560 -1.186 1.290", "Al 2.568 1.727 0.273", "Al 0.076 -2.951 0.998", "Al 0.076 2.956 -1.029", "Al -0.586 -2.366 -2.181", "Al -0.608 0.598 -3.188", "N -0.516 1.149 3.338", "N -0.475 -3.500 -0.727", "N 1.974 2.323 1.972", "N 1.971 -0.608 2.993", "Al -3.109 -0.608 -1.795", "N -0.023 2.312 -2.821", "N 1.971 -2.952 0.969", "N 1.992 2.923 -1.059"]}, "run_times": ["r²SCAN+rVV10 relaxation of the unit cell in our DFT code, with starts or steps proposed by the learned potential PET-MAD, and its Berry phases (4 atoms): 26 s on 8 vCPUs (AMD EPYC).", "r²SCAN+rVV10 relaxations and elastic bands of a clean wall in our DFT code, with starts or steps proposed by the learned potential PET-MAD (108 atoms): 710 s on 8 vCPUs (AMD EPYC).", "r²SCAN+rVV10 single points in our DFT code, with a search for lower electronic states, 2 runs (108 to 216 atoms): 142 to 404 s each on 8 vCPUs (AMD EPYC).", "r²SCAN+rVV10 relaxations and elastic bands of the clean wall in the defect's cell, in our DFT code, with starts or steps proposed by the learned potential PET-MAD (216 atoms): 2,170 s on 16 vCPUs (AMD EPYC).", "r²SCAN+rVV10 relaxations of the defect with the wall at one place, in our DFT code, with starts or steps proposed by the learned potential PET-MAD, 10 runs (216 atoms): 107 to 248 s each on 16 vCPUs (AMD EPYC).", "r²SCAN+rVV10 relaxations in our DFT code, where the defect's forms at the wall's places differed, from each other's: 14 s on 16 vCPUs (AMD EPYC).", "r²SCAN+rVV10 elastic bands of one step of the wall, in our DFT code, with starts or steps proposed by the learned potential PET-MAD, 7 runs (216 atoms): 727 to 1,637 s each on 16 vCPUs (AMD EPYC, Intel Xeon).", "r²SCAN relaxation of the unit cell in our DFT code, with starts or steps proposed by the learned potential PET-MAD, and its Berry phases (4 atoms): 22 s on 8 vCPUs (AMD EPYC).", "r²SCAN single points in our DFT code, with a search for lower electronic states (216 atoms): 356 s on 8 vCPUs (AMD EPYC).", "PBEsol relaxation of the unit cell in our DFT code, with starts or steps proposed by the learned potential PET-MAD, and its Berry phases (4 atoms): 20 s on 8 vCPUs (AMD EPYC).", "PBEsol single points in our DFT code, with a search for lower electronic states (216 atoms): 223 s on 8 vCPUs (AMD EPYC).", "LDA relaxation of the unit cell in our DFT code, with starts or steps proposed by the learned potential PET-MAD, and its Berry phases (4 atoms): 17 s on 8 vCPUs (AMD EPYC).", "LDA single points in our DFT code, with a search for lower electronic states (216 atoms): 212 s on 8 vCPUs (AMD EPYC).", "HSE06 relaxation of the unit cell in our DFT code, with starts or steps proposed by the learned potential PET-MAD (4 atoms): 19 s on 8 vCPUs (AMD EPYC).", "HSE06 single points in our DFT code, with a search for lower electronic states, 2 runs (216 atoms): 95 to 277 s each on one H200.", "r²SCAN+rVV10 single points in our DFT code, with a search for lower electronic states (216 atoms): 904 s on 16 vCPUs (AMD EPYC).", "r²SCAN single points in our DFT code, with a search for lower electronic states (216 atoms): 934 s on 16 vCPUs (AMD EPYC).", "PBEsol single points in our DFT code, with a search for lower electronic states (216 atoms): 491 s on 16 vCPUs (AMD EPYC).", "LDA single points in our DFT code, with a search for lower electronic states (216 atoms): 402 s on 16 vCPUs (AMD EPYC)."]}